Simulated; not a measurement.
{"formula": "Pu2Ti2O5Se2", "space_group": "I4/mmm", "property": "electric field gradients and quadrupole couplings", "method": {"name": "r²SCAN", "program": "dft", "known_error": "In our tests on 74 crystals, none a known magnet or with a U, 83 quadrupole couplings lay typically 10% from the measured ones, but small ones can be far off, and in four salts with nearly degenerate d orbitals Fe's Mössbauer splittings were mostly 1.6 to 3 times too large."}, "notes": ["The gradients are for atoms at rest. Vzz is the tensor's principal value of largest size. A coupling is the size of eQVzz/h, for the isotope's tabulated quadrupole moment Q (Stone, IAEA, INDC(NDS)-0833, 2021). A site's number counts its element's sites in the structure's order.", "Spin–orbit coupling is left out, which can move the gradients at and beside Pu. In our tests it moved some heavy elements' by next to nothing, and Bi's in Bi₂Se₃ by over half.", "The gradients are those of the magnetic state, whose order, uneven filling of the orbitals or slight distortion can give a site a gradient or an asymmetry that the structure's symmetry forbids. Where it makes a site's atoms differ, the largest is given. An NQR line leaves out the hyperfine field of that order, which would split it.", "The remaining notes are on the crystal's structure and ground state.", "A partly filled 5f shell has several states in r²SCAN, and a calculation can end in one that is up to 0.1 eV per atom above the lowest, with another gap and another ranking of the magnetic orders.", "r²SCAN puts the filled 5f levels of plutonium too high and the empty ones too low, which can close a gap, and then makes its magnetic order unreliable.", "Without a U, r²SCAN can turn an insulating oxide or halide with moments into a metal.", "r²SCAN can give a metal moments that are too large, or that the real one lacks, and can choose the wrong order."], "caution": "The crystal's structure or ground state is in some doubt; see the notes after the results.", "structure": {"cell": {"a": 3.884, "c": 23.459}, "sites": [["Pu", "4e", 0, 0, 0.3419], ["Ti", "4e", 0, 0, 0.0766], ["O", "2a", 0, 0, 0], ["O", "8g", 0, 0.5, 0.0946], ["Se", "4e", 0, 0, 0.2045]], "relaxed_in": "r²SCAN", "starting_structure": "a calculated one from the Open Quantum Materials Database"}, "values": {"sites": {"Pu": {"Vzz_1e21_V_per_m2": null}, "Ti": {"Vzz_1e21_V_per_m2": 2.32, "asymmetry": 0.0, "Vzz_axis": "along c (towards a neighbouring O)", "isotope": "49Ti", "quadrupole_coupling_size_MHz": 13.9, "highest_NQR_line_MHz": 2.97}, "O1": {"Vzz_1e21_V_per_m2": 1.7, "asymmetry": 0.0, "isotope": "17O", "quadrupole_coupling_size_MHz": 1.05, "highest_NQR_line_MHz": 0.315}, "O2": {"Vzz_1e21_V_per_m2": 2.16, "asymmetry": 0.18, "isotope": "17O", "quadrupole_coupling_size_MHz": 1.34, "highest_NQR_line_MHz": 0.399}, "Se": {"Vzz_1e21_V_per_m2": 2.82, "asymmetry": 0.0}}}, "ground_state": {"method": "r²SCAN", "program": "dft", "energy_above_hull_meV_per_atom": 0, "magnetic_order": "ferromagnetic", "kind_of_order_is_decided_in_this_method": false}, "notes_on_the_results": {"notes": ["In 10²¹ V/m², Vzz comes out as +41.3 (asymmetry 0.00) at Pu. That isn't given as a value, since the f shell may be partly filled, and this calculation can't be relied on for which of its orbitals are filled.", "At O1, O2 and Se, a coarser mesh of k-points may change the gradient by up to a quarter, or by 0.04 × 10²¹ V/m² where it is small.", "The remaining notes are on the crystal's structure and ground state.", "The ground state's moments on plutonium are the spins alone, without the orbital moments that spin–orbit coupling brings. The real moments on plutonium, and their order, may be quite different, or they may vanish.", "The magnetic order is undecided, since the lowest states are too close to rank with confidence.", "Spin–orbit coupling takes the ground state's density of states at the Fermi level from 0.07 to 0.68 per eV per atom. So large a change may come from a sharp peak, and is then unreliable."]}, "run_times": {"this_property": ["r²SCAN single point with electric field gradients, 2 runs (11 atoms, spin-polarised): 15 s (675 k-points) and 20 s (1,024 k-points) on 16 vCPUs (AMD EPYC)."]}}